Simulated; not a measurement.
{"formula": "Sr6Ga2RuO12", "space_group": "C2/m", "property": "refractive index and optical absorption", "method": {"name": "r²SCAN by independent particles, moved to HSE06's gap, without excitons, local fields, phonons or spin–orbit coupling", "program": "dft", "known_error": "We have no test on magnets, and in our tests on 54 other crystals with direct gaps over 1.2 eV, it missed the refractive index measured below the gap by 3% on average."}, "notes": ["The onsets share the error of HSE06's gap. In our one test on a magnet of a 4d or 5d metal HSE06's gap was about 2 eV wider than the measured one, and in 44 magnetic insulators of 3d metals it missed by 0.7 eV on average.", "The remaining notes are on the crystal's structure and ground state.", "r²SCAN can choose the wrong magnetic order, or give one to a crystal that really has none."], "caution": "Some of these results are doubtful; see the notes after them.", "structure": {"cell": {"a": 16.57, "b": 5.521, "c": 6.813, "beta": 113.8}, "sites": [["Sr", "4i", 0.1244, 0, 0.7182], ["Sr", "4i", 0.2196, 0, 0.2877], ["Sr", "4i", 0.4522, 0, 0.7078], ["Ga", "4i", 0.3301, 0, 0.999], ["Ru", "2a", 0, 0, 0], ["O", "4e", 0.25, 0.25, 0], ["O", "4i", 0.0522, 0, 0.3137], ["O", "4i", 0.2855, 0, 0.6819], ["O", "4i", 0.3907, 0, 0.3169], ["O", "8j", 0.0808, 0.2445, 0.9995]], "relaxed_in": "r²SCAN", "starting_structure": "a guess, made by putting other elements into another crystal's structure, and relaxing or resizing it with learned potentials"}, "values": {"refractive_index_at_long_wavelengths": 2.55, "electronic_permittivity": 6.5, "refractive_index_at_589_nm": 2.3, "refractive_index_at_589_nm_by_polarisation": {"at 40° from a": 2.01, "perpendicular to the ab plane": 2.15, "at 39° from b": 2.76}, "birefringence_at_long_wavelengths": 0.743, "birefringence_at_589_nm": 0.751, "abbe_number": null, "onset_of_direct_absorption_at_1_per_μm_eV": 0.91, "onset_above_band_gap_eV": 0.05, "onset_of_direct_absorption_at_10_per_μm_eV": 1.17, "direct_absorption_at_589_nm_per_μm": 11, "efficiency_of_an_ideal_solar_cell_0.5_μm_thick_by_direct_absorption_percent": 27.5}, "ground_state": {"method": "r²SCAN", "program": "dft", "energy_above_hull_meV_per_atom": 17, "magnetic_order": "antiferromagnetic"}, "notes_on_the_results": {"notes": ["Every transition is moved up by 0.75 eV, which makes the least direct gap 0.91 eV, as in HSE06. The band gap in HSE06 is 0.86 eV, and without phonons nothing is absorbed between the two.", "The transition across r²SCAN's least direct gap is forbidden or nearly so: its Kane energy 2|p|²/m is under 0.01 eV. No transition at that point up to 3.0 eV higher has a mean Kane energy of 1 eV.", "Some polarisation reaches 1 per μm at 0.91 eV, and at 0.99 eV all of them do, a spread of 0.09 eV. The first polarisation lies at 35° from a and the last perpendicular to the ab plane, 87° apart.", "Up to 8 eV, the mean ε₂, smoothed, has 5 peaks, of which the lowest in energy and the most prominent are 5.0 at 1.3 eV, 3.2 at 2.3 eV, 1.8 at 4.1 eV and 2.5 at 5.6 eV.", "Light of 589 nm lies above the direct gap, so the index there is the real part of a complex one, which we haven't tested and which can change fast with the wavelength. The mean index rises by 0.1579 from 656 to 486 nm, for an Abbe number of 8.2, which doesn't count, since the crystal absorbs at or near those wavelengths.", "Sunlight (AM1.5G) offers 52.1 mA/cm² above the band gap of 0.86 eV, of which a film 500 nm thick on a mirror, with no reflection at its front, absorbs 51.8. With only the radiative loss of a perfect absorber with that gap, a film's efficiency would be 27.5%. That is as uncertain as the absorption near the edge.", "The shift exceeds the gap that it corrects, so the strength of the absorption near the edge is uncertain. Where that absorption is strong, the index is uncertain too, even at long wavelengths. In a magnet one shift for all transitions is crude, and those within an ion's own shell, which colour many such crystals, are missing. Its magnetic order, with its orbitals, has less symmetry than the given structure, and so adds to any difference between polarisations. Domains, or warmth, would average that part out.", "HSE06 can hold up moments and open a false gap in a compound of a 4d or 5d metal that is really a metal, as many ruthenates and molybdates are.", "The remaining notes are on the crystal's structure and ground state.", "In its magnetic order, a distortion strains the crystal by up to 0.7% and shifts atoms by up to 0.04 Å, which is averaged out in the structure that is given.", "Without a U, the gap in r²SCAN of a compound with moments on an open d shell can be several times too narrow.", "The ground state leaves out spin–orbit coupling, which is strong on Ru, and can change or remove the moments, and with them the order and any gap."]}, "run_times": {"this_property": ["HSE06 single point with band energies, 4 runs (42 atoms, 18 k-points, spin-polarised): from 2.1 min (bands at 7 k-points) to 2.7 min (bands at 15 k-points) on 32 vCPUs (AMD EPYC), summing to 9.2 min.", "PBEsol+U single point, 6 runs (42 atoms, 8 k-points, spin-polarised): 26 to 50 s each on 4 vCPUs (AMD EPYC), summing to 3.2 min.", "PBEsol+U search for the lowest filling of the orbitals (42 atoms, 8 k-points, spin-polarised, light settings): 4.6 min on 4 vCPUs (AMD EPYC).", "HSE06 single point with band energies (42 atoms, 18 k-points, bands at 7 k-points, spin-polarised): 19 min on 32 vCPUs (AMD EPYC).", "r²SCAN single point with independent-particle optics (42 atoms, 192 k-points, 193 empty bands, spin-polarised): 2.1 h on 32 vCPUs (AMD EPYC).", "r²SCAN single point with independent-particle optics (42 atoms, 192 k-points, 1 k-point for the optics, 118 empty bands, spin-polarised): 13 min on 16 vCPUs (AMD EPYC).", "Together these used 85 vCPU-hours."]}}